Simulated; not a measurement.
{"formula": "Na4Ce3PuS8", "space_group": "R-3m", "property": "relaxed structure and formation energy", "method": {"name": "r²SCAN", "program": "dft", "known_error": "On compounds of Pa to Cm in our tests, with or without rVV10, it missed over 50 measured formation enthalpies by 0.07 to 0.08 eV per atom and 147 volumes by 2.2% on average."}, "notes": ["A learned potential took the relaxation's first steps, and DFT finished it. No distortion of lower symmetry was looked for, except any that an order of spins or orbitals brings, so the crystal may be unstable against one.", "The values with spin–orbit coupling rest on a further run, with no atom moved and the spins started along c. All the others leave it out. With Pa to Cm we haven't tested the coupling's effect on the formation energy against measurement, and it can differ much between functionals and between programs.", "The hull is built from a list of measured and predicted phases of these elements, in the same method. Most of those were relaxed by a learned potential and then loosely by DFT, which in a few left the potential's cell as it was.", "In our tests the cohesive energies of Th to Cm missed by up to 1 eV per atom.", "The density takes Pu's mass number as 244.", "A label such as Na1 counts that element's sites, in the structure's order.", "The formation energy is relative to bcc Na, fcc Ce, distorted δ-Pu (not its usual form, antiferromagnetic in r²SCAN, unlike the real metal) and orthorhombic S₈.", "Our list of phases has no other structure of this formula, so none was compared.", "r²SCAN leaves the 4f electron of trivalent Ce at the Fermi level, which can make an insulator a metal. A partly filled 4f shell has several states in r²SCAN, and a calculation can end in one that is up to 0.1 eV per atom above the lowest.", "A partly filled 5f shell has several states in r²SCAN, and a calculation can end in one that is up to 0.1 eV per atom above the lowest, with another gap and another ranking of the magnetic orders.", "The moments on plutonium are the spins alone, without the orbital moment, which opposes the spin and is usually as large or larger. The real moments on plutonium, and their order, may be quite different, or they may vanish. With five 5f electrons plutonium's real moment is about 1 μB at most, and with six it is zero, so a larger spin here doesn't mean a larger real moment.", "Plutonium has no stable isotope, so this crystal is radioactive.", "r²SCAN can choose the wrong magnetic order, or give one to a crystal that really has none.", "The moment on Ce is the spin alone, without the orbital moment, which opposes the spin and is usually larger."], "caution": "Some of these results are doubtful; see the notes after them.", "values": {"formation_energy_eV_per_atom": -2.054, "energy_above_hull_meV_per_atom": 0, "cohesive_energy_eV_per_atom": 4.75, "band_gap_eV": 0.34, "density_g_per_cm3": 4.27, "volume_Å3_per_atom": 24.63, "magnetic_order": "antiferromagnetic", "kind_of_order_is_decided_in_this_method": true, "net_moment_μB_per_formula_unit": 0.0, "formation_energy_with_spin_orbit_eV_per_atom": -2.048, "band_gap_with_spin_orbit_eV": 0.42, "dimensions_of_bonding": 3, "is_polar": false, "nearest_neighbours_Å": {"Pu–S": 2.83, "Ce–S": 2.86, "Na–S": 2.96}, "neighbours": {"Na1": "6 S at 2.99 Å [NaS₆ octahedron]", "Na2": "6 S (2 at 2.96 and 4 at 2.97 Å) [NaS₆ octahedron]", "Ce": "6 S at 2.86 Å [CeS₆ octahedron, angles 86 to 94°]", "Pu": "6 S at 2.83 Å [PuS₆ octahedron, angles 87 to 93°]", "S1": "3 Ce at 2.86 Å and 3 Na at 2.96 Å", "S2": "1 Pu at 2.83 Å, 2 Ce at 2.86 Å and 3 Na (2 at 2.97 and 1 at 2.99 Å)"}, "lowest_mixture_of_other_formulas": [{"formula": "NaCeS2", "space_group": "R-3m", "share_of_atoms": 0.75, "formation_energy_eV_per_atom": -2.094, "structure_is_from": "the Materials Project"}, {"formula": "NaPuS2", "space_group": "R-3m", "share_of_atoms": 0.25, "formation_energy_eV_per_atom": -1.938, "structure_is_by_analogy": true}], "energy_above_that_mixture_meV_per_atom": 0}, "structure": {"cell": {"a": 8.307, "c": 19.788}, "sites": [["Na", "3a", 0, 0, 0], ["Na", "9e", 0.5, 0, 0], ["Ce", "9d", 0.5, 0, 0.5], ["Pu", "3b", 0, 0, 0.5], ["S", "6c", 0, 0, 0.2454], ["S", "18h", 0.1651, 0.8349, 0.5776]], "relaxed_in": "r²SCAN", "before_relaxation": {"source": "a calculated one from the Alexandria database", "space_group": "R-3m", "cell": {"a": 8.224, "c": 19.932}, "sites": [["Na", "3a", 0, 0, 0], ["Na", "9e", 0.5, 0, 0], ["Ce", "9d", 0.5, 0, 0.5], ["Pu", "3b", 0, 0, 0.5], ["S", "6c", 0, 0, 0.2445], ["S", "18h", 0.1661, 0.8339, 0.5766]]}}, "notes_on_the_results": {"notes": ["Through its 6 S, Na1 shares edges with 6 Na and 6 Ce, and corners with 6 Pu. Through its 6 S, Na2 shares edges with 6 Na, 4 Ce and 2 Pu, and corners with 6 Ce. Through its 6 S, Ce shares edges with 6 Na, 4 Ce and 2 Pu, and corners with 6 Na. Through its 6 S, Pu shares edges with 6 Na and 6 Ce, and corners with 6 Na.", "Whether the band gap is direct is left open, since the calculated cell, of 32 atoms, is nearly 8 copies of a smaller one, whose bands it folds together. r²SCAN puts the filled 5f levels of plutonium too high and the empty ones too low, so the real gap may be much wider than r²SCAN's.", "Spin–orbit coupling changes the gap by at most a third, and on average narrows the direct gaps by under a third of the least one, so the bands are taken not to be inverted by it. Its band edges weren't searched for again with spin–orbit coupling, so its gap with that may be too wide."]}, "run_times": {"relaxation_and_ground_state": ["The learned potential PET-OMat, first guess at the structure, which DFT may not use (16 atoms): 10 s on 4 vCPUs (AMD EPYC).", "r²SCAN single point (16 atoms, 3×3×3 k-mesh, spin-polarised): 73 s on 4 vCPUs (AMD EPYC).", "r²SCAN single point, 10 runs (spin-polarised): from 25 s (16 atoms, 98 k-points, light settings) to 5.7 min (32 atoms, 64 k-points) on 16 vCPUs (AMD EPYC), summing to 18 min.", "r²SCAN relaxation (16 atoms, 4×4×4 k-mesh, spin-polarised, 6 steps): 1.9 min on 16 vCPUs (AMD EPYC).", "r²SCAN single point with band energies, 4 runs (32 atoms, spin-polarised): from 4.8 min (18 k-points, bands at 10 k-points) to 7.6 min (64 k-points, bands at 69 k-points) on 16 vCPUs (AMD EPYC), summing to 26 min.", "r²SCAN+SOC single point with band energies (32 atoms, 18 k-points, bands at 10 k-points): 23 min on 16 vCPUs (AMD EPYC).", "Together these used 18 vCPU-hours."]}}